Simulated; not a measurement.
{"formula": "ScHfCuGa", "space_group": "F-43m", "property": "orbital make-up of the electronic states", "method": {"name": "r²SCAN, with Löwdin's projections of the states", "program": "our DFT code", "known_error": "In our tests on 61 crystals, our DFT code and VASP agreed within 0.05 eV on a centre and 1 point on a share nine times in ten, but another choice of orbitals often changes a share by 10 to 60% of itself, and typically moves a centre by 0.1 eV, or by 0.3 for an early metal's d and 0.7 for a metal's p."}, "notes": ["Our DFT code projects the states on free atoms' orbitals, made orthogonal by Löwdin's method, and our own script averages over energy, so counts and shares are approximate.", "A shell's centre is the mean energy of the middle 80% of its filled states, over all its element's atoms, and its marks are the means around their 10% and 90% points. Its count includes its share of the bonds, so a formally empty shell has one too.", "Energies are from the Fermi level, and states are counted down to −12 eV, or −17 for Sc 3d, Hf 5d, Ga 4s and Ga 4p. A shell may have gaps between its marks, so its centre is a mean and needn't be a level. Weight in a distant band can pull a mark far out, and the centre too.", "Densities of states are of both spins, and are converged to about 5%, except beside narrow peaks and in dips. Those at the Fermi level are averaged over about 0.1 eV, so beside a steep edge they take in its tail.", "The rest of the states lies in shells that aren't named, such as most elements' outer s, or in no orbital, as between the atoms. Most metals' empty p shells aren't projected on, so their neighbours' counts and shares take in part of that weight.", "The d shell of Sc is wide enough to take in part of the neighbours' states, so its weight in the filled states and at the Fermi level can be too high.", "These states are calculated without spin–orbit coupling, which would split Hf 5d."], "caution": "The crystal's structure or ground state is in some doubt; see the notes after the results.", "structure": {"cell": {"a": 6.552}, "sites": [["Sc", "4a", 0, 0, 0], ["Hf", "4b", 0.5, 0.5, 0.5], ["Cu", "4c", 0.25, 0.25, 0.25], ["Ga", "4d", 0.75, 0.75, 0.75]], "relaxed_in": "r²SCAN", "starting_structure": "a calculated one from the Alexandria database"}, "values": {"filled_shells": {"Sc 3d": {"electrons_per_atom": 1.9, "centre_eV": -1.91, "lower_mark_eV": -5.0, "upper_mark_eV": -0.2}, "Hf 5d": {"electrons_per_atom": 3.2, "centre_eV": -2.18, "lower_mark_eV": -5.3, "upper_mark_eV": -0.3}, "Cu 3d": {"electrons_per_atom": 9.7, "centre_eV": -3.33, "lower_mark_eV": -3.7, "upper_mark_eV": -2.4}, "Ga 4s": {"electrons_per_atom": 1.2, "centre_eV": -6.93, "lower_mark_eV": -8.2, "upper_mark_eV": -3.5}, "Ga 4p": {"electrons_per_atom": 2.7, "centre_eV": -2.6, "lower_mark_eV": -5.0, "upper_mark_eV": -0.8}}, "states_at_the_fermi_level_per_eV_per_atom": 0.51, "mean_states_per_eV_per_atom_in_ranges_from_the_fermi_level": {"−1.5 to 0 eV": 0.61, "−0.3 to 0 eV": 0.51, "0 to 0.3 eV": 0.48, "0 to 1.5 eV": 0.68}, "shares_at_the_fermi_level_percent": {"Hf 5d": 42, "Sc 3d": 37, "Ga 4p": 6, "Cu 3d": 5, "the rest": 9}, "states_at_the_fermi_level_per_eV_per_atom_of_its_element": {"Sc 3d": 0.75, "Hf 5d": 0.85, "Cu 3d": 0.11, "Ga 4s": 0.007, "Ga 4p": 0.13}}, "ground_state": {"method": "r²SCAN", "program": "our DFT code", "energy_above_hull_meV_per_atom": 90, "magnetic_order": "ferromagnetic", "kind_of_order_is_decided_in_this_method": false}, "notes_on_the_results": {"notes": ["Within 1.5 eV of the Fermi level the density of states, per eV and atom and averaged over about 0.1 eV, is highest (0.95) at +1.25 eV. Within 1.5 eV of the Fermi level it is lowest (0.45) at +0.10 eV.", "The remaining notes are on the crystal's structure and ground state.", "The magnetic order is undecided, since the lowest states are too close to rank with confidence. DFT often gives a metal weak moments that the real one lacks, so this one's may not be real."]}, "run_times": {"this_property": ["Our DFT code, r²SCAN single point with density of states (4 atoms, 9×9×9 k-mesh, 17×17×17 k-mesh for the density of states, spin-polarised): 62 s on 4 vCPUs (Intel Xeon)."]}}